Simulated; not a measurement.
{"formula": "ZnFeP2O7", "space_group": "P-1", "property": "dielectric response", "method": {"name": "r²SCAN+U (U = 2.5 eV on Fe) finite displacements for the vibrations and the Born charges, by forces and Berry phases, and HSE06 perturbation theory for the electronic permittivity, at 0 K, in its magnetic order", "program": "dft", "known_error": "In our tests of this method on magnetic insulators in which HSE06 gave a value, most of them with a U, the electronic permittivity was typically 5% from the measured one (12 crystals, whose mean errors reached 10%), and the static one typically 7% (15, many measured at room temperature, whose mean errors reached 21%)."}, "notes": ["Perturbation theory here doesn't take r²SCAN with spin, so the electronic permittivity is HSE06's, on the same structure.", "The indices and the reflectance, at normal incidence, hold well below the gap and above the vibrations, and the polarisability is by Clausius and Mossotti's relation. A single permittivity is a mean over directions, and the single index and the reflectance follow from the mean electronic permittivity. The principal indices are listed lowest first, and the birefringence is their spread.", "Tensors have x along a and y in the plane of a and b, and a Born tensor is that of the atom at its site's listed position, with a row for each direction of the field. An element's sites are numbered in the structure's order.", "The listed frequencies are harmonic, at Γ and transverse, with each degenerate set given once. Stability away from Γ wasn't calculated.", "The remaining notes are on the crystal's structure and ground state.", "In our tests on oxides, the gap in r²SCAN with a U missed measured ones by 0.5 eV on average, and was about as often too wide as too narrow.", "r²SCAN+U can choose the wrong magnetic order, or give one to a crystal that really has none."], "structure": {"cell": {"a": 5.554, "b": 6.318, "c": 7.366, "alpha": 82.27, "beta": 86.44, "gamma": 72.38}, "sites": [["Zn", "2i", 0.1776, 0.3455, 0.3446], ["Fe", "2i", 0.2337, 0.8444, 0.8056], ["P", "2i", 0.2795, 0.8024, 0.3898], ["P", "2i", 0.3032, 0.3177, 0.9081], ["O", "2i", 0.1158, 0.6456, 0.4275], ["O", "2i", 0.1239, 0.0431, 0.3315], ["O", "2i", 0.1387, 0.5509, 0.8333], ["O", "2i", 0.1829, 0.1367, 0.8935], ["O", "2i", 0.3958, 0.3124, 0.0997], ["O", "2i", 0.4443, 0.7232, 0.2148], ["O", "2i", 0.4481, 0.7839, 0.5509]], "relaxed_in": "r²SCAN+U (U = 2.5 eV on Fe)", "starting_structure": "a calculated one from the Materials Project"}, "values": {"static_permittivity": 8.53, "electronic_permittivity": 2.94, "ionic_permittivity": 5.59, "refractive_index": 1.71, "principal_refractive_indices": [1.696, 1.717, 1.73], "birefringence": 0.033, "reflectance_below_the_gap": 0.069, "electronic_polarisability_Å3_per_formula_unit": 11.4, "static_permittivity_tensor": [[8.86, -0.31, -1.04], [-0.31, 7.18, -0.62], [-1.04, -0.62, 9.54]], "electronic_permittivity_tensor": [[2.93, 0, 0.03], [0, 2.99, 0.02], [0.03, 0.02, 2.9]], "born_charges_e": [{"site": "Zn", "mean": 2.48, "tensor": [[2.61, 0.03, 0.05], [-0.01, 2.48, 0.12], [-0.04, 0.08, 2.36]]}, {"site": "Fe", "mean": 2.38, "tensor": [[2.33, 0.14, 0.28], [0.08, 2.76, 0.12], [0.23, 0.03, 2.05]]}, {"site": "P1", "mean": 3.85, "tensor": [[3.67, -0.25, -0.29], [0.02, 3.86, -0.03], [0.02, 0.08, 4.03]]}, {"site": "P2", "mean": 3.92, "tensor": [[3.75, -0.02, -0.13], [-0.1, 4.01, -0.09], [-0.19, 0.05, 4.01]]}, {"site": "O1", "mean": -1.76, "tensor": [[-1.97, -0.6, 0.26], [-0.61, -1.96, -0.03], [0.29, -0.01, -1.35]]}, {"site": "O2", "mean": -1.79, "tensor": [[-1.56, 0.37, -0.23], [0.32, -2.52, 0.37], [-0.23, 0.34, -1.3]]}, {"site": "O3", "mean": -1.85, "tensor": [[-1.59, 0.25, -0.25], [0.18, -2.54, 0.53], [-0.17, 0.45, -1.41]]}, {"site": "O4", "mean": -1.73, "tensor": [[-1.62, -0.74, -0.11], [-0.67, -2.36, -0.27], [-0.05, -0.23, -1.2]]}, {"site": "O5", "mean": -1.77, "tensor": [[-1.61, 0.14, -0.34], [0.13, -1.23, -0.04], [-0.52, -0.07, -2.46]]}, {"site": "O6", "mean": -1.98, "tensor": [[-2.13, 0.55, 1.3], [0.55, -1.32, -0.65], [1.22, -0.65, -2.5]]}, {"site": "O7", "mean": -1.76, "tensor": [[-1.87, 0.13, -0.55], [0.11, -1.17, -0.03], [-0.57, -0.07, -2.22]]}], "infrared_active_frequencies_cm-1": [112, 124, 137, 150, 183, 193, 197, 211, 224, 262, 311, 327, 347, 392, 414, 424, 490, 514, 525, 536, 566, 575, 712, 934, 1034, 1050, 1074, 1083, 1121, 1162], "permittivity_that_each_adds": [0.31, 0.95, 0.08, 0.33, 0.59, 0.36, 0.29, 0.2, 0.17, 0.38, 0.18, 0.0, 0.26, 0.01, 0.03, 0.08, 0.01, 0.14, 0.1, 0.25, 0.01, 0.11, 0.02, 0.15, 0.05, 0.22, 0.15, 0.07, 0.05, 0.03], "other_optical_frequencies_cm-1": [58, 104, 112, 123, 144, 158, 171, 179, 196, 208, 223, 264, 280, 339, 343, 376, 393, 415, 426, 451, 524, 547, 555, 577, 586, 718, 945, 1042, 1054, 1080, 1098, 1103, 1142], "highest_polar_longitudinal_frequency_cm-1": 1240}, "ground_state": {"method": "r²SCAN+U", "program": "dft", "energy_above_hull_meV_per_atom": 6, "magnetic_order": "antiferromagnetic"}, "notes_on_the_results": {"notes": ["Of the 5.59 that the ions add to the mean permittivity, 0.95 comes from the vibration at 124 cm⁻¹ (kinetic energy 52% Zn and 37% O) and 0.59 from that at 183 cm⁻¹ (41% Zn, 34% O and 21% Fe). The lowest vibration that adds 0.1 or more is at 112 cm⁻¹ (41% Fe, 27% Zn and 26% O), and adds 0.31. The polar vibrations' mean frequency, weighted by what each adds and taken over inverse squares, is 186 cm⁻¹.", "The lowest optical vibration's kinetic energy is 44% O, 33% Fe and 15% Zn, and the highest one's 60% O and 40% P.", "The structure's symmetry forbids piezoelectricity.", "For comparison, the crystal was relaxed again and calculated wholly in PBEsol, with a U of 3.5 eV on Fe. Its volume there is 0.3% larger. Its gap on the k-mesh is then 3.16 eV. That gives a mean electronic permittivity of 3.29 and a static one of 9.20, with the lowest vibration at 59 cm⁻¹. That relaxation, and any run in PBEsol with phonons or Berry phases, count in this record's times, but not in its values."]}, "run_times": {"this_property": ["r²SCAN+U finite-difference Γ-point phonons with their ground state (44 atoms, 24 k-points, spin-polarised): 47 min on 16 vCPUs (AMD EPYC).", "r²SCAN+U single point with Berry-phase polarisation, 67 runs (44 atoms, 36 k-points, spin-polarised): 26 s to 2.4 min each on 16 vCPUs, summing to 65 min.", "HSE06 single point (44 atoms, 8 k-points, spin-polarised): 6.3 min on 16 vCPUs (AMD EPYC).", "HSE06 DFPT permittivity and Born charges with their ground state (44 atoms, 8 k-points, spin-polarised): 38 min on 32 vCPUs (Intel Xeon).", "PBEsol+U single point, 3 runs (44 atoms, spin-polarised): from 13 s (24 k-points) to 30 s (80 k-points) on 16 vCPUs (AMD EPYC), summing to 63 s.", "PBEsol+U search for the lowest filling of the orbitals (44 atoms, 8 k-points, spin-polarised, light settings): 89 s on 4 vCPUs (AMD EPYC).", "PBEsol+U relaxation (44 atoms, 24 k-points, spin-polarised, 9 steps): 35 s on 16 vCPUs (AMD EPYC).", "PBEsol+U single point with band energies, 2 runs (44 atoms, 80 k-points, spin-polarised): 40 s (bands at 22 k-points) and 68 s (bands at 93 k-points) on 16 vCPUs (AMD EPYC).", "PBEsol+U DFPT Γ-point phonons, permittivity and Born charges with their ground state (44 atoms, 24 k-points, 32-point k-mesh for the field's response in a reduced basis, spin-polarised): 5.5 h on 16 vCPUs (Intel Xeon).", "Together these used 140 vCPU-hours."]}}